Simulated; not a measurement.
{"step": "CH3CH2CH2* → CH3CHCH2* + H*", "face": "Mo(110)", "about": "Part of a network of reactions for the thermal atomic layer deposition of Mo on itself. The slab was cut from the crystal at rev-vdW-DF2's lattice (a = 3.149 Å), and is 6.7 Å thick, with its lowest 50% of atoms held. In rev-vdW-DF2's tests of this slab with Cl, CO and an adatom, a finer k-mesh than the energies' moved an energy of adsorption by up to 0.03 eV (1.5%), a wider cell (where the site was the same) by 0.02 eV (0.8%), and more held layers by 0.02 eV (0.9%), where the percentages are of those energies' mean size. ", "method": "Plane-wave PAW DFT in our DFT code. rev-vdW-DF2 made the structures and vibrations, from starts that learned potentials proposed, and r²SCAN+rVV10, optB88-vdW and RPBE are single points on those structures. optB88-vdW is close kin to rev-vdW-DF2, so their agreement shows little, and RPBE has no dispersion, so it binds large fragments too weakly. A star marks what is adsorbed. Each fragment is alone in its cell on a clean face, where a film that grows is crowded and rough. Energies are electronic, with no zero-point energy unless they say so. The slab is Mo64, with its lowest 32 atoms held, in a cell of 1.12 nm² by 25 Å, with a dipole correction. Its k-mesh is 2×2 shifted for structures and 3×3 for energies, which are extrapolated from a Gaussian smearing of 0.2 eV. Each energy had a search for lower electronic states. rev-vdW-DF2's also tested for a magnet, and the other methods have spin only where it found one. Wavenumbers are with the slab held still, so by the reduced mass the stretch of a bond to one of its atoms is too low, by up to about half where that atom is much the lighter. Reactants and products are each at their lowest found, and apart, from runs that aren't among those timed here. Atoms count as bonded within 1.22 times the sum of their covalent radii plus 0.1 Å, and hollows of different stacking aren't told apart.", "search": "The learned potential PET-MAD began 18 scans and 40 guesses with the bonds half made, and refined the lowest, which it also tried at 24 other places. Another learned potential climbed from 32 copies of the lowest tops. DFT tried 2 of the lowest paths, and a lower one may exist. Moves between sites and conformers are taken to be faster than the step. One calculator jumped between all these structures, which is the likely cause of any warning on its trajectory's energy.", "known_errors": ["Against 15 barriers of small molecules on Ru, Rh, Ir and NiAl, derived from measurements (three are those of functionals that match molecular beams, one of them RPBE), the mean absolute error was 0.41 eV (46% of the mean size) in rev-vdW-DF2, 0.50 (55%) in r²SCAN+rVV10, 0.35 (39%) in optB88-vdW and 0.16 (18%) in RPBE. On average rev-vdW-DF2 put the 7 from the gas 0.56 eV (77%) too low, the 5 splittings on the surface 0.29 eV (31%) too low and the 3 recombinations 0.28 eV (22%) too high. In rev-vdW-DF2, 29 differences between them of over 0.2 eV (0.87 on average) were 58% off, and 86% had the right sign. So rev-vdW-DF2 missed our pass mark (0.2 eV and 25%, with differences under 50% off and 85% right in sign). RPBE met it. Trends between faces are barely tested. No measured case had a halogen, a precursor or a large ligand, or was on Mo or a silicide.", "A random 162 steps were searched again on PET-MAD alone, about three times as hard and from another seed. In rev-vdW-DF2 its top was over 0.1 eV lower (about 14% of a typical barrier) in 24, and that much higher in 11. Only 10 of the lower ones were converged saddles that lead to the products, and those were at most 0.5 eV lower.", "As a test of the program alone, VASP made r²SCAN+rVV10 single points on the same structures for 1099 steps of smaller fragments without spin. Its barriers differed from our DFT code's by a mean 0.004 eV (0.6% of their mean size), and by at most 0.03."], "outcome": "The top is a saddle that was converged on DFT's forces, with a negative curvature along its mode. DFT relaxations from its two sides gave the structures before and after it. Those could stop at 0.05 eV/Å, so either may be a shelf and no true minimum.", "top_above_the_reactants_eV": {"rev-vdW-DF2": 0.24, "r²SCAN+rVV10": 0.27, "optB88-vdW": 0.29, "RPBE": 0.34, "range": "0.10 eV, 35% of their mean size (0.05 eV without RPBE)"}, "reaction_energy_eV": {"rev-vdW-DF2": -0.5, "r²SCAN+rVV10": -0.56, "optB88-vdW": -0.46, "RPBE": -0.36, "range": "0.20 eV, 43% of their mean size (0.10 eV without RPBE)", "signs": "agree"}, "rates": {"about": "By transition-state theory, at kT/h over the highest in free energy of the top and the two sides, with no tunnelling, diffusion or count of equivalent paths. Where two fragments meet, a constant is per site, and is to be multiplied by both coverages. The adsorbate's atoms vibrate harmonically on a rigid slab, with imaginary modes and those under 50 cm⁻¹ raised to that, which understates the entropy of what is loosely bound.", "°C": [200, 300, 400], "forward": {"rev-vdW-DF2_zero_point_change_to_the_top_eV": -0.14, "rev-vdW-DF2_prefactor_over_the_top_at_300_°C_per_s": "4.9e+12", "log10_rate_constant_per_s": {"rev-vdW-DF2": [11.5, 11.8, 12.0], "r²SCAN+rVV10": [11.2, 11.5, 11.8], "optB88-vdW": [11.0, 11.4, 11.6], "RPBE": [10.5, 10.9, 11.2], "range": [1.0, 0.9, 0.8], "range_without_RPBE": [0.5, 0.4, 0.4]}}, "backward": {"rev-vdW-DF2_zero_point_change_to_the_top_eV": 0.01, "rev-vdW-DF2_prefactor_over_the_top_at_300_°C_per_s": "1.1e+13", "log10_rate_constant_per_s": {"rev-vdW-DF2": [5.0, 6.4, 7.4], "r²SCAN+rVV10": [4.1, 5.7, 6.8], "optB88-vdW": [4.9, 6.4, 7.4], "RPBE": [5.5, 6.8, 7.8], "range": [1.4, 1.1, 1.0], "range_without_RPBE": [0.9, 0.7, 0.6]}}}, "in_rev-vdW-DF2": {"apart": {"CH3CH2CH2*": "C to 3 Mo; H to 1 Mo (×3); C to 1 Mo", "CH3CHCH2*": "C to 3 Mo; H to 1 Mo (×2); C to 2 Mo", "H*": "H to 3 Mo"}, "along_the_path": {"before": {"eV_against_the_top_on_the_structures_mesh": -0.19, "parting_C4–H5_Å": 1.18, "bonded": "C to 3 Mo; H to 1 Mo (×3); C to 1 Mo"}, "top": {"eV_against_the_top_on_the_structures_mesh": 0.0, "parting_C4–H5_Å": 1.54, "bonded": "C to 3 Mo; H to 1 Mo (×3); C to 1 Mo"}, "after": {"eV_against_the_top_on_the_structures_mesh": -0.58, "parting_C4–H5_Å": 2.58, "bonded": "C to 3 Mo; H to 1 Mo (×2); C to 1 Mo; H to 3 Mo"}}, "at_the_top": {"bonds_to_the_slab_Å": {"C1–Mo(s)": [2.31, 2.35, 2.44], "H2–Mo(s)": [2.14], "H3–Mo(s)": [2.09], "C4–Mo(s)": [2.33], "H5–Mo(s)": [1.8]}, "own_bonds_Å": {"C1–H3": 1.15, "C1–C4": 1.49, "C4–C7": 1.52}, "bader_charge_e": -0.67, "bader_charges_e": {"C1": -0.45, "C4": -0.11, "C7": 0.03}, "work_function_eV": {"clean": 4.84, "with_it": 4.23}, "d_band_centre_of_the_bonded_atoms_when_clean_eV": -0.21, "largest_move_of_a_slab_atom_Å": 0.14, "wavenumbers_cm-1": "898i 75 131 218 221 272 336 401 481 568 684 871 945 990 1041 1078 1123 1158 1268 1290 1358 1407 1429 1739 2449 2551 2866 2959 3002 3009", "structure_Å": "C1 0.00 0.00 1.75; H2 -0.89 0.62 2.11; H3 -0.24 -1.09 2.02; C4 1.26 0.43 2.42; H5 2.51 0.71 1.57; H6 1.16 1.41 2.92; C7 1.97 -0.61 3.26; H8 2.12 -1.55 2.69; H9 1.37 -0.85 4.15; H10 2.96 -0.26 3.58; Mo(s) -0.32 -1.71 0.03; Mo(s) -1.33 0.91 0.03; Mo(s) 1.44 0.84 0.14"}}, "run_times": ["a search for a fragment's poses with the learned potential PET-MAD (74 atoms): 141 s on 16 vCPUs (AMD EPYC).", "a search for a step's saddles with the learned potential PET-MAD (74 atoms): 447 s on 16 vCPUs (AMD EPYC).", "rev-vdW-DF2 search for a saddle and its ends in our DFT code, with the learned potential PET-MAD choosing the steps (74 atoms): 377 s on 16 vCPUs (AMD EPYC).", "rev-vdW-DF2 relaxation of a slab in our DFT code (64 atoms): 29 s on 16 vCPUs (AMD EPYC).", "rev-vdW-DF2 single point on a slab in our DFT code, with a search for lower electronic states, 3 runs (64 to 74 atoms): 20 to 281 s each on 16 vCPUs (AMD EPYC).", "r²SCAN+rVV10 single point on a slab in our DFT code, with a search for lower electronic states, 2 runs (64 to 74 atoms): 149 to 166 s each on 16 vCPUs (AMD EPYC).", "optB88-vdW single point on a slab in our DFT code, with a search for lower electronic states, 2 runs (64 to 74 atoms): 41 to 52 s each on 16 vCPUs (AMD EPYC).", "RPBE single point on a slab in our DFT code, with a search for lower electronic states, 2 runs (64 to 74 atoms): 41 to 45 s each on 16 vCPUs (AMD EPYC).", "searches for saddles and their ends with a learned potential, and not DFT (74 atoms): 13 s on one shared H100.", "rev-vdW-DF2 force constants of an adsorbate by finite differences in our DFT code, 2 runs (74 atoms): 372 to 411 s each on 16 vCPUs (AMD EPYC)."]}